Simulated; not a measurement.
{"formula": "Bi3InO6", "space_group": "R-3", "property": "Seebeck coefficient against doping and temperature", "of": {"carriers": "holes"}, "method": {"name": "Boltzmann equation at a constant relaxation time, on HSE06's bands with spin–orbit coupling, as our own script fitted them to its levels and r²SCAN's", "program": "The DFT code and BoltzTraP2 26.3.1", "known_error": "In our only tests with gaps over 1 eV in r²SCAN, on three oxides and TiCoSb, whose gaps reach 2.2 eV, it fell short of all 14 measured coefficients, typically by a third."}, "notes": ["BoltzTraP2 interpolated the bands from 96 k-points that symmetry leaves distinct, and misses further points near the edges by about 3 meV.", "Each mass is that of one parabolic band with as many holes and the same conductivity or Seebeck coefficient.", "The values without an axis are for grains of all orientations side by side.", "While one sign of carrier conducts, the coefficient depends on how the relaxation time changes with energy, and not on its length. The second set of values has scattering in proportion to the density of states, which in doped crystals missed measurements by more, nearly always falling short, and sometimes had the wrong sign.", "Doping only moves the Fermi level in the static crystal's bands, which is crude at 10²¹ per cm³. Phonon drag and polarons are left out, and whether the crystal can be so doped or so heated isn't calculated.", "The remaining notes are on the crystal's structure and ground state.", "With spin–orbit coupling a gap in r²SCAN is usually too narrow, so it needn't be nearer the real one than the gap without."], "caution": "Some of these results are doubtful; see the notes after them.", "structure": {"cell": {"a": 10.328, "c": 10.747}, "sites": [["Bi", "18f", 0.05, 0.2572, 0.2031], ["In", "3a", 0, 0, 0], ["In", "3b", 0, 0, 0.5], ["O", "18f", 0.0201, 0.1725, 0.8715], ["O", "18f", 0.0563, 0.2018, 0.3936]], "relaxed_in": "r²SCAN", "starting_structure": "a calculated one from the Alexandria database"}, "values": {"net_doping_per_cm3": [1e+18, 1e+19, 1e+20, 1e+21], "seebeck_coefficient_microvolt_per_K": {"300 K": [726, 528, 330, 133], "600 K": [772, 574, 375, 175], "900 K": [803, 604, 406, 207]}, "seebeck_coefficient_with_scattering_by_density_of_states_microvolt_per_K": {"300 K": [681, 483, 288, 104], "600 K": [753, 555, 357, 162], "900 K": [795, 597, 398, 203]}, "seebeck_coefficient_by_axis_microvolt_per_K": {"a": {"300 K": [730, 531, 333, 136], "600 K": [776, 577, 379, 178], "900 K": [806, 608, 409, 210]}, "c": {"300 K": [714, 516, 318, 119], "600 K": [758, 560, 361, 159], "900 K": [786, 588, 389, 189]}}, "conductivity_over_relaxation_time_1e18_per_ohm_m_s": {"300 K": [0.007, 0.07, 0.7, 6.4], "600 K": [0.005, 0.05, 0.5, 4.5], "900 K": [0.0038, 0.038, 0.38, 3.5]}, "conductivity_over_relaxation_time_by_axis_1e18_per_ohm_m_s": {"a": {"300 K": [0.0082, 0.082, 0.82, 7.6], "600 K": [0.0061, 0.061, 0.6, 5.5], "900 K": [0.0047, 0.047, 0.47, 4.3]}, "c": {"300 K": [0.0045, 0.045, 0.45, 3.9], "600 K": [0.0029, 0.029, 0.29, 2.5], "900 K": [0.0021, 0.021, 0.2, 1.8]}}, "fermi_level_below_the_valence_band_top_eV": {"300 K": [-0.16, -0.1, -0.03, 0.04], "600 K": [-0.37, -0.25, -0.13, 0.0], "900 K": [-0.6, -0.42, -0.24, -0.05]}, "conductivity_mass_in_electron_masses": {"300 K": [4.0, 4.0, 4.1, 4.4], "600 K": [5.6, 5.6, 5.7, 6.3], "900 K": [7.3, 7.3, 7.4, 8.1]}, "seebeck_mass_in_electron_masses": {"300 K": [6.1, 6.1, 6.0, 5.2], "600 K": [4.3, 4.3, 4.3, 3.8], "900 K": [3.7, 3.7, 3.6, 3.4]}, "highest_power_factor_over_relaxation_time_1e10_W_per_m_K2_s": {"300 K": 12, "600 K": 14, "900 K": 15}, "doping_at_that_power_factor_per_cm3": {"300 K": 6e+20, "600 K": 8e+20, "900 K": 1e+21}, "seebeck_coefficient_at_that_power_factor_microvolt_per_K": {"300 K": 179, "600 K": 195, "900 K": 207}, "gap_of_these_bands_eV": 3.12}, "ground_state": {"method": "r²SCAN", "program": "dft", "energy_above_hull_meV_per_atom": 59, "magnetic_order": "none"}, "notes_on_the_results": {"notes": ["The bands are r²SCAN's, corrected by a fit to HSE06's own levels at 36 k-points. Near the edges the fit misses a point that is left out of it by about 4 meV, on average.", "The bands have a gap of 3.11 eV, against a gap of 2.49 eV in r²SCAN with spin–orbit coupling.", "Within 0.3 eV of their top, the valence bands have maxima at the zone-boundary point k = (0, 1, 0.5) (one valley), at the zone-boundary point k = (0, 1, 0.5) (one valley, 0.10 eV lower) and at Γ (one valley, 0.24 eV lower). Here k is in the reciprocal axes of the conventional cell. Valleys with a barrier of under 15 meV between them count as one.", "The highest power factor is sought among the dopings of 10¹⁷ to 10²¹ per cm³ that give the coefficient the carriers' own sign, and leave the Fermi level within 0.5 eV of the gap. At 900 K it is still rising at one of those limits.", "The remaining notes are on the crystal's structure and ground state.", "Without spin–orbit coupling, a wide gap in r²SCAN of an oxide of Bi is typically within about 10% of the measured edge of absorption."]}, "run_times": {"this_property": ["r²SCAN+SOC single point with band energies, 6 runs (20 atoms, 54 k-points): from 83 s (bands at 7 k-points) to 4.4 min (bands at 50 k-points) on 16 vCPUs, summing to 14 min.", "Gaussian-process model of a hybrid's correction to the bands, 3 runs: 1 to 2 s each on 4 vCPUs (Intel Xeon), summing to 4 s.", "HSE06+SOC single point with band energies, 5 runs (20 atoms, 3×3×3 k-mesh, bands at 6 k-points, light settings): 4.9 to 13 min each on 32 vCPUs, summing to 37 min.", "BoltzTraP2, band interpolation and Boltzmann transport (20 atoms, 11 bands, 96 irreducible k-points): 4 s on 4 vCPUs (Intel Xeon).", "BoltzTraP2, band interpolation and search for valleys (20 atoms, 11 bands, 96 irreducible k-points): 2 s on 4 vCPUs (Intel Xeon).", "Together these used 24 vCPU-hours."]}}